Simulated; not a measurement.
{"formula": "InAlN2", "space_group": "Pna2_1", "property": "point defect", "of": {"defect": "In on Al's site"}, "method": {"name": "DD-RSH-CAM supercell at one k-point, with the atoms held where r²SCAN left them after a search in PBEsol, and corrected for its size", "program": "VASP 6.6.1, with our DFT code for the band gap and the permittivities, and pydefect 0.10.1 for the correction", "known_error": "This sort of defect wasn't checked systematically, but donors' levels deeper than 0.1 eV were 0.4 eV from measured ones on average, and anion vacancies' 0.2 eV."}, "notes": ["Charges from +2 to −2 were calculated, in a supercell of 64 atoms whose images lie 10.3 Å apart. There, at one mean-value k-point, away from Γ, VASP relaxed 15 defect structures with PBEsol, and then, with r²SCAN, the best at each charge that the defect held. A relaxation stops, often at its first step in the second functional, once it is predicted to gain under 4 meV more in the first or 8 meV in the second, and that gain is counted. One that runs out of steps may have up to 50 meV left. The size correction (after Kumagai and Oba) uses a static permittivity of 9.7 to 11.2 by axis.", "An electron that might trap itself beside it wasn't sought. Only the nearest neighbours are listed, so longer bonds may be left out.", "The remaining notes are on the crystal's structure and ground state.", "The gap in r²SCAN is typically 20 to 30% too narrow, by our tests."], "values": {"host_band_gap_eV": 3.18, "stable_charges": [0], "transition_levels": []}, "structure": {"cell": {"a": 5.714, "b": 6.646, "c": 5.359}, "sites": [["In", "4a", 0.0908, 0.1235, 0], ["Al", "4a", 0.0761, 0.6256, 0.0028], ["N", "4a", 0.0596, 0.6032, 0.3545], ["N", "4a", 0.1042, 0.147, 0.4061]], "relaxed_in": "r²SCAN", "starting_structure": "a calculated one from the Materials Project"}, "ground_state": {"method": "r²SCAN", "program": "our DFT code", "energy_above_hull_meV_per_atom": 14, "magnetic_order": "none"}, "notes_on_the_results": {"notes": ["VASP then ran DD-RSH-CAM on one of the defect's structures and on the perfect cell, with the atoms held. Those are the states that were stable in r²SCAN or might become so, and the hybrid hasn't tested any other charge. The valence-band top is the perfect cell's highest level, moved by r²SCAN's step from its k-point to the true top, and the gap of 3.2 eV is DD-RSH-CAM's by our DFT code. DD-RSH-CAM's share of exact exchange falls from 100% at short range to 18% at long range, which is the inverse of the crystal's electronic permittivity, and is half way between at 0.4 Å.", "The defect is neutral at every Fermi level, with no level found in the gap. No positive state was found to be stable in the gap. No negative state was found to be stable in the gap.", "Counting from the valence-band top, the study from r²SCAN's energies, in HSE06's gap of 2.8 eV, has no level in the gap.", "At a charge of 0, it has 4 N at 2.10 Å, where Al had 4 N at 1.90 Å."]}, "run_times": {"this_property": ["Our DFT code, r²SCAN DFPT permittivity and Born charges with their ground state (16 atoms, 72 k-points, further k-points of its own for the field's response): 30 s on 16 vCPUs (AMD EPYC).", "Our DFT code, RPA@r²SCAN dielectric matrix at one q-point with its ground state (16 atoms, 2 k-points, 849 empty bands, 150 eV screening cutoff): 7 s on 16 vCPUs (AMD EPYC).", "Our DFT code, DD-RSH-CAM single point (16 atoms, 54 k-points): 83 s on 16 vCPUs (Intel Xeon).", "Our DFT code, DD-RSH-CAM's screened stand-in single point with band energies (16 atoms, 54 k-points, bands at 2 k-points): 67 s on 16 vCPUs (AMD EPYC).", "Our DFT code, r²SCAN single point (16 atoms, 48 k-points): 12 s on 4 vCPUs (Intel Xeon 6975P-C).", "Our DFT code, HSE06 single point with band energies (16 atoms, 54 k-points, bands at 2 k-points): 54 s on 16 vCPUs (AMD EPYC).", "Our DFT code, r²SCAN single point with band energies (16 atoms, 108 k-points, bands at 4 k-points): 10 s on 4 vCPUs (AMD EPYC 9R45).", "Our DFT code, r²SCAN DFPT Γ-point phonons, permittivity and Born charges with their ground state (16 atoms, 72 k-points, further k-points of its own for the field's response): 5 s on one H100 GPU.", "pydefect, finite-size charge corrections, 16 runs: 2 to 3 s each on 4 vCPUs, summing to 35 s.", "Its runs, timed or not, include those on the perfect crystal, and the semilocal search for the defect's structures."]}}